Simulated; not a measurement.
{"formula": "La2PdAl3", "space_group": "P6_3/mmc", "property": "orbital make-up of the electronic states", "method": {"name": "r²SCAN, with Löwdin's projections of the states", "program": "our DFT code", "known_error": "In our tests on 61 crystals, our DFT code and VASP agreed within 0.05 eV on a centre and 1 point on a share nine times in ten, but another choice of orbitals often changes a share by 10 to 60% of itself, and typically moves a centre by 0.1 eV, or by 0.3 for an early metal's d and 0.7 for a metal's p."}, "notes": ["Our DFT code projects the states on free atoms' orbitals, made orthogonal by Löwdin's method, and our own script averages over energy, so counts and shares are approximate.", "A shell's centre is the mean energy of the middle 80% of its filled states, over all its element's atoms, and its marks are the means around their 10% and 90% points. Its count includes its share of the bonds, so a formally empty shell has one too.", "Energies are from the Fermi level, and states are counted down to −12 eV, or −17 for La 5d and Al 3p. A shell may have gaps between its marks, so its centre is a mean and needn't be a level. Weight in a distant band can pull a mark far out, and the centre too.", "Densities of states are of both spins, and are converged to about 5%, except beside narrow peaks and in dips. Those at the Fermi level are averaged over about 0.1 eV, so beside a steep edge they take in its tail.", "The rest of the states lies in shells that aren't named, such as most elements' outer s, or in no orbital, as between the atoms. Most metals' empty p shells aren't projected on, so their neighbours' counts and shares take in part of that weight.", "The d shell of La is wide enough to take in part of the neighbours' states, so its weight in the filled states and at the Fermi level can be too high.", "The f shell of La is empty in the free atom, so its count is mixed in from other states, and its weight in the filled states and at the Fermi level depends much on the projection."], "structure": {"cell": {"a": 5.824, "c": 8.788}, "sites": [["La", "4f", "1/3", "2/3", 0.0704], ["Pd", "2a", 0, 0, 0], ["Al", "6h", 0.8397, 0.6794, 0.25]], "relaxed_in": "r²SCAN", "starting_structure": "a calculated one from the Alexandria database"}, "values": {"filled_shells": {"La 5d": {"electrons_per_atom": 2.4, "centre_eV": -2.05, "lower_mark_eV": -5.6, "upper_mark_eV": -0.3}, "La 4f": {"electrons_per_atom": 0.2, "centre_eV": -1.37, "lower_mark_eV": -4.0, "upper_mark_eV": -0.2}, "Pd 4d": {"electrons_per_atom": 9.2, "centre_eV": -3.37, "lower_mark_eV": -4.5, "upper_mark_eV": -2.2}, "Al 3p": {"electrons_per_atom": 2.1, "centre_eV": -2.53, "lower_mark_eV": -6.2, "upper_mark_eV": -0.5}}, "states_at_the_fermi_level_per_eV_per_atom": 0.57, "mean_states_per_eV_per_atom_in_ranges_from_the_fermi_level": {"−1.5 to 0 eV": 0.64, "−0.3 to 0 eV": 0.55, "0 to 0.3 eV": 0.56, "0 to 1.5 eV": 0.6}, "shares_at_the_fermi_level_percent": {"La 5d": 50, "Al 3p": 26, "Pd 4d": 7, "La 4f": 5, "the rest": 12}, "states_at_the_fermi_level_per_eV_per_atom_of_its_element": {"La 5d": 0.86, "La 4f": 0.082, "Pd 4d": 0.22, "Al 3p": 0.3}}, "ground_state": {"method": "r²SCAN", "program": "our DFT code", "energy_above_hull_meV_per_atom": 15, "magnetic_order": "none"}, "notes_on_the_results": {"notes": ["Within 1.5 eV of the Fermi level the density of states, per eV and atom and averaged over about 0.1 eV, is highest (0.84) at −0.95 eV. It stays above half of that from −1.83 to +1.33 eV, which reaches beyond those 1.5 eV. Within 1.5 eV of the Fermi level it is lowest (0.41) at +1.35 eV."]}, "run_times": {"this_property": ["Our DFT code, r²SCAN single point with density of states (12 atoms, 196 k-points, 1,352-point k-mesh for the density of states): 17 s on 16 vCPUs (AMD EPYC)."]}}